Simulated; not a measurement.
{"formula": "Ba2CaWO6", "space_group": "Fm-3m", "property": "band gap", "method": {"name": "HSE06, without phonons or spin–orbit coupling, but for the values that name the coupling", "program": "dft"}, "notes": ["The change that spin–orbit coupling makes to the gap is from HSE06 made self-consistent with it."], "values": {"band_gap_eV": 4.27, "gap_type": "indirect", "valence_top_at": "Γ", "conduction_bottom_at": "X", "least_direct_gap_eV": 4.32, "least_direct_gap_at": "X", "band_gap_with_spin_orbit_eV": 4.25, "least_direct_gap_with_spin_orbit_eV": 4.31}, "measured": ["The measured optical gap is 3.6 eV, at room temperature, from the onset of optical absorption, for the crystal whose published structure has space group I4/m (quoted by Berger and Neaton, Physical Review B, 2012).", "A measured optical gap includes the effect of vibrations, which usually narrow it, by as much as 1 eV in the widest gaps. The exciton's binding lowers it too, and only some calculations include that. It can lie above a calculated one where the gap is indirect or forbidden, or where it is read from a Tauc plot, which depends on the kind of transition that is assumed.", "Measured on Ba2CaWO6 (I4/m): band gap 3.6 eV (powder, diffuse reflectance)."], "structure": {"cell": {"a": 8.405}, "sites": [["Ba", "8c", 0.25, 0.25, 0.25], ["Ca", "4a", 0, 0, 0], ["W", "4b", 0.5, 0.5, 0.5], ["O", "24e", 0.2711, 0, 0]], "relaxed_in": "r²SCAN", "starting_structure": "a calculated one from the Materials Project"}, "ground_state": {"method": "r²SCAN", "program": "dft", "energy_above_hull_meV_per_atom": 0, "band_gap_eV": 3.27, "band_gap_with_spin_orbit_eV": 3.25, "magnetic_order": "none"}, "notes_on_the_results": {"on_the_method": {"known_error": "In our tests on 35 oxides of early transition metals to which it gave over 4 eV, HSE06's gap was always wider than the measured one, mostly an edge of absorption, by 1.0 eV on average."}}, "run_times": {"this_property": ["HSE06 single point (10 atoms, 4×4×4 k-mesh): 8 s on 16 vCPUs (AMD EPYC).", "HSE06 single point with band energies (10 atoms, 3×3×3 k-mesh, bands at 1 k-point): 5 s on 16 vCPUs (AMD EPYC).", "HSE06+SOC single point with band energies (10 atoms, 3×3×3 k-mesh, bands at 1 k-point): 42 s on 16 vCPUs (AMD EPYC).", "Together these used 15 vCPU-minutes."]}}